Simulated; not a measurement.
{"formula": "FeAs2", "space_group": "Pnnm", "property": "point defect", "of": {"defect": "C on As's site"}, "method": {"name": "HSE06 supercell at one k-point, with the atoms held where r²SCAN left them after a search in PBEsol, and corrected for its size", "program": "VASP 6.6.1, with our DFT code for the band gap and the permittivities, and pydefect 0.10.1 for the correction"}, "notes": ["Charges from +3 to −1 were calculated, in a supercell of 48 atoms whose images lie 9.8 Å apart. There, at one mean-value k-point, away from Γ, VASP relaxed 23 defect structures with PBEsol, and then, with r²SCAN, the best at each charge that the defect held. A relaxation stops, often at its first step in the second functional, once it is predicted to gain under 4 meV more in the first or 8 meV in the second, and that gain is counted. One that runs out of steps may have up to 50 meV left. The size correction (after Kumagai and Oba) uses a static permittivity of 31 to 42 by axis.", "Each charge's spin was chosen at a k-point that splits degenerate levels, and in PBEsol unless another came close there, so a higher one may be the true one. Only the nearest neighbours are listed, so longer bonds may be left out.", "HSE06 may make the gap of a non-magnetic compound of Fe far too wide, as it does pyrite's by over 1 eV, so levels may lie nearer one edge or both than is given."], "caution": "Some of these results are doubtful; see the notes after them.", "structure": {"cell": {"a": 5.25, "b": 5.966, "c": 2.873}, "sites": [["Fe", "2a", 0, 0, 0], ["As", "4g", 0.1787, 0.363, 0]], "relaxed_in": "r²SCAN", "starting_structure": "a measured one from the Crystallography Open Database"}, "values": {"host_band_gap_eV": 1.31}, "ground_state": {"method": "r²SCAN", "program": "our DFT code", "energy_above_hull_meV_per_atom": 0, "magnetic_order": "none"}, "notes_on_the_results": {"notes": ["VASP then ran HSE06 on five of the defect's structures and on the perfect cell, with the atoms held. Those are the states that were stable in r²SCAN or might become so, and the hybrid hasn't tested any other charge. The valence-band top is the perfect cell's highest level, moved by r²SCAN's step from its k-point to the true top, and the gap of 1.3 eV is HSE06's by our DFT code.", "A charge of +3 isn't counted, since in r²SCAN the last carrier at +3 lies on the host, and is repelled by the defect.", "As the Fermi level rises through the gap, the defect's charge seems to go from +3 to +2, then 0. (+3/+2) isn't settled, and came out 0.33 eV above the valence-band top and 0.98 eV below the conduction-band bottom. (+2/0) isn't settled: at a charge of +1, a further electron may well be held like the one before it, but this method can't show by how much. Whatever that state's energy, the charges +2 and 0 cross 1.07 eV above the valence-band top and 0.23 eV below the conduction-band bottom. The charge of 0 may not be stable at all, since the state at a charge of +1 may lie lower. No negative state was found to be stable in the gap.", "Counting from the valence-band top, the study from r²SCAN's energies, in the same gap, has (+3/+2) at 0.29 eV; (+2/+1) at 0.49 eV; (+1/0) at 0.62 eV; (0/−1) at 1.27 eV. Not all of that study's levels are settled.", "At a charge of 0, with three unpaired electrons, it has 2 Fe at 1.86 Å and 3 As at 2.08 to 2.93 Å, where As had 3 Fe at 2.36 Å and 3 As at 2.49 to 2.87 Å (of which 1 Fe is now 3.24 Å away), and lies 0.8 Å off the site. At a charge of +2, with three unpaired electrons, it has 2 Fe at 1.86 Å and 3 As at 2.04 to 2.96 Å, where As had 3 Fe at 2.36 Å and 3 As at 2.49 to 2.87 Å (of which 1 Fe is now 3.25 Å away), and lies 0.8 Å off the site. At a charge of +3, with two unpaired electrons, it has 3 Fe at 1.89 to 2.00 Å and 2 As at 2.80 to 2.96 Å, where As had 3 Fe at 2.36 Å and 3 As at 2.49 to 2.87 Å (of which 1 As is now 3.35 Å away), and lies 0.6 Å off the site.", "At a charge of +3, HSE06 leaves a force of 1.3 eV/Å, net of any in the perfect cell, on an atom, so that state might gain up to some tenths of an eV by relaxing.", "At a charge of +3, +2 and 0 the host's own atoms have taken moments in the hybrid, which the runs without spin lack. That can make it far too stable, so these levels and energies can't be trusted. Not every starting structure settled in the search for a distortion that traps a hole at a charge of −1, so a lower state at a charge of 0 may have been missed.", "These further numbers aren't settled. By HSE06's own states, at +3, +2, +1, 0 and −1, (+2/+1) lies 0.52 eV inside the conduction band.", "In r²SCAN another spin lay about as low at a charge of +1 and 0. The hybrid wasn't run with that spin, so such a charge may be more stable than it seems here.", "The remaining notes are on the crystal's structure and ground state.", "At its size, the gap in r²SCAN is typically 20 to 40% too narrow, by our tests, and can be under half the real one."], "on_the_method": {"known_error": "Only two deep acceptors' levels were checked, which were 0.06 and 0.13 eV deeper than measured."}}, "run_times": {"this_property": ["Our DFT code, r²SCAN single point (6 atoms, 108 k-points): 5 s on 4 vCPUs (AMD EPYC).", "Our DFT code, HSE06 single point with band energies (6 atoms, 250 k-points, bands at 5 k-points): 1.9 min on 16 vCPUs (AMD EPYC).", "Our DFT code, r²SCAN single point with band energies (6 atoms, 250 k-points, bands at 4 k-points): 8 s on 4 vCPUs (AMD EPYC).", "Our DFT code, r²SCAN DFPT Γ-point phonons, permittivity and Born charges with their ground state (6 atoms, 440 k-points, further k-points of its own for the field's response): 33 s on 16 vCPUs (AMD EPYC).", "pydefect, finite-size charge corrections, 34 runs: 2 to 4 s each on 4 vCPUs (AMD EPYC), summing to 72 s.", "Its runs, timed or not, include those on the perfect crystal, and the semilocal search for the defect's structures."]}}